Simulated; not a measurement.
{"formula": "K3MgH5", "space_group": "I4/mcm", "property": "relaxed structure and formation energy", "method": {"name": "r²SCAN", "program": "dft", "known_error": "On compounds other than oxides and halides in our tests, it missed measured formation enthalpies by 0.06 eV per atom and volumes by 1.6% on average. Its competing phases and elements may have used any of our builds. Put on one zero, their energies agreed within 0.13 meV per atom in nine of ten, but about one magnetic run in fifty ended in another state."}, "notes": ["A learned potential took the relaxation's first steps, and DFT finished it. No distortion of lower symmetry was looked for, except any that an order of spins or orbitals brings, so the crystal may be unstable against one.", "The hull is built from a list of measured and predicted phases of these elements, in the same method. Most of those were relaxed by a learned potential and then loosely by DFT, which in a few left the potential's cell as it was.", "The formation energy leaves out zero-point energy, which matters with so much hydrogen.", "A label such as K1 counts that element's sites, in the structure's order.", "The formation energy is relative to bcc K, hcp Mg and H₂ molecules.", "Our list of phases has no other structure of this formula, so none was compared.", "The gap in r²SCAN is typically 20 to 30% too narrow, by our tests."], "structure": {"cell": {"a": 7.49, "c": 11.918}, "sites": [["K", "4a", 0, 0, 0.25], ["K", "8h", 0.1799, 0.6799, 0], ["Mg", "4b", 0, 0.5, 0.25], ["H", "4c", 0, 0, 0], ["H", "16l", 0.1359, 0.6359, 0.3455]], "relaxed_in": "r²SCAN", "before_relaxation": {"source": "a calculated one from the Alexandria database", "space_group": "I4/mcm", "cell": {"a": 7.473, "c": 11.889}, "sites": [["K", "4a", 0, 0, 0.25], ["K", "8h", 0.1803, 0.6803, 0], ["Mg", "4b", 0, 0.5, 0.25], ["H", "4c", 0, 0, 0], ["H", "16l", 0.1369, 0.6369, 0.3458]]}}, "values": {"formation_energy_eV_per_atom": -0.299, "energy_above_hull_meV_per_atom": 40, "cohesive_energy_eV_per_atom": 2.07, "band_gap_eV": 3.82, "gap_is_direct": false, "least_direct_gap_eV": 3.87, "density_g_per_cm3": 1.46, "volume_Å3_per_atom": 18.57, "magnetic_order": "none", "dimensions_of_bonding": 3, "is_polar": false, "nearest_neighbours_Å": {"Mg–H": 1.84, "K–H": 2.68}, "neighbours": {"K1": "10 H (2 at 2.98 and 8 at 3.13 Å)", "K2": "8 H (2 at 2.68, 2 at 2.75 and 4 at 3.02 Å)", "Mg": "4 H at 1.84 Å [MgH₄ tetrahedron, angles 103 to 113°]", "H1": "6 K (4 at 2.75 and 2 at 2.98 Å)", "H2": "1 Mg at 1.84 Å and 5 K (1 at 2.68, 2 at 3.02 and 2 at 3.13 Å)"}, "shortest_distances_of_other_pairs_Å": {"K–Mg": 3.54, "K–K": 3.81}, "lowest_mixture_of_other_formulas": [{"formula": "K2MgH4", "space_group": "I4/mmm", "share_of_atoms": 0.778, "formation_energy_eV_per_atom": -0.352, "structure_is_from": "the Materials Project"}, {"formula": "KH", "space_group": "Fm-3m", "share_of_atoms": 0.222, "formation_energy_eV_per_atom": -0.292, "structure_is_from": "the Materials Project"}], "energy_above_that_mixture_meV_per_atom": 40}, "notes_on_the_results": {"notes": ["The relaxed crystal is itself among the listed phases, one built by analogy with a form of K₃ZnH₅.", "No moments survive from a start with parallel spins.", "The band gap is indirect, from Γ to a point near k = (0.33, 0, 0). At their nearest, the two edges' k-points lie 0.28 Å⁻¹ apart. The least direct gap lies at Γ. Here k is in the reciprocal axes of the conventional cell."]}, "run_times": {"relaxation_and_ground_state": ["The learned potential PET-MAD, first guess at the structure, which DFT may not use (18 atoms): 14 s on 4 vCPUs (AMD EPYC).", "r²SCAN single point, 2 runs (18 atoms): 13 s (3×3×3 k-mesh, spin-polarised) and 19 s (5×5×5 k-mesh) on 4 vCPUs (Intel Xeon).", "r²SCAN relaxation (18 atoms, 3×3×3 k-mesh, 4 steps): 11 s on 4 vCPUs (Intel Xeon).", "r²SCAN single point with band energies (18 atoms, 3×3×3 k-mesh, bands at 42 k-points): 6 s on 16 vCPUs (Intel Xeon).", "r²SCAN single point with band energies (18 atoms, 3×3×3 k-mesh, bands at 11 k-points): 9 s on 4 vCPUs (Intel Xeon).", "Together these used 6.0 vCPU-minutes."]}}